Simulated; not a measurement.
{"formula": "BaCa2MgSi2O8", "space_group": "P-3", "property": "Bader charges", "method": {"name": "r²SCAN, with Bader's analysis of the density", "program": "our DFT code", "known_error": "In our tests on over 100 crystals, our DFT code's and VASP's mean charges of an element differed by 0.01 e in the median, and by about 0.3 e at most, in perchlorates, where our DFT code's match a calculation with all the electrons."}, "notes": ["A Bader charge is not an oxidation state: in a salt it's usually smaller, and in an alloy it also counts how the atoms share the space.", "Our own script averages the atoms' charges, and gives any maximum of the density on a bond between two like atoms of a non-metal or metalloid to those atoms.", "The remaining notes are on the crystal's structure and ground state.", "The gap in r²SCAN is typically 20 to 30% too narrow, by our tests."], "caution": "The crystal's structure or ground state is in some doubt; see the notes after the results.", "values": {"mean_charges_e": {"Ba": 1.61, "Ca": 1.61, "Mg": 1.77, "Si": 3.29, "O": -1.65}, "mean_basin_volumes_Å3": {"Ba": 22.2, "Ca": 11.7, "Mg": 4.5, "Si": 2.8, "O": 14.7}}, "structure": {"cell": {"a": 5.426, "c": 6.8}, "sites": [["Ba", "1a", 0, 0, 0], ["Ca", "2d", "1/3", "2/3", 0.3407], ["Mg", "1b", 0, 0, 0.5], ["Si", "2d", "1/3", "2/3", 0.7727], ["O", "2d", "1/3", "2/3", 0.0084], ["O", "6g", 0.1163, 0.3544, 0.6752]], "relaxed_in": "r²SCAN", "starting_structure": "a measured one from the Crystallography Open Database"}, "ground_state": {"method": "r²SCAN", "program": "our DFT code", "energy_above_hull_meV_per_atom": 0, "magnetic_order": "none"}, "notes_on_the_results": {"notes": ["The remaining notes are on the crystal's structure and ground state.", "Learned potentials relaxed some other structures of this formula and put them higher, and DFT didn't calculate them, so one may still be lower."]}, "run_times": {"this_property": ["Our DFT code, r²SCAN single point with Bader charges (14 atoms, 294 k-points): 16 s on 4 vCPUs (Intel Xeon)."]}}